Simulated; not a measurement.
{"formula": "TlPbO2Br", "space_group": "P2_1/m", "property": "spin–orbit splittings at the band edges", "method": {"name": "r²SCAN with spin–orbit coupling", "program": "dft", "known_error": "In our tests on 11 semiconductors with no atom heavier than tellurium, r²SCAN's split-off energies were typically 5% under the measured ones (in Carrier and Wei, arXiv:cond-mat/0403409), while its gaps are usually too narrow, and its spin splittings have had only one test against measurement (Sakano et al., arXiv:1205.3005)."}, "notes": ["The bands, and so the gap, were made self-consistent with spin–orbit coupling, with no atom moved.", "The crystal has an inversion, which with time reversal keeps every level twofold, so no band's spins are split.", "Coordinates of k are in the reciprocal axes of the conventional cell.", "The remaining notes are on the crystal's structure and ground state.", "The gap in r²SCAN+rVV10 is typically 20 to 30% too narrow, by our tests."], "caution": "The crystal's structure or ground state is in some doubt; see the notes after the results.", "values": {"r²SCAN_gap_without_the_coupling_eV": 1.4, "r²SCAN_gap_with_the_coupling_eV": 1.37, "valence_top_at": "zone-boundary point k = (0.5, 0, 0.5)", "conduction_bottom_at": "Γ", "valence_spin_splitting_meV": 0, "valence_spin_splitting_coefficient_α_eV_Å": 0, "conduction_spin_splitting_meV": 0, "conduction_spin_splitting_coefficient_α_eV_Å": 0}, "structure": {"cell": {"a": 6.376, "b": 4.119, "c": 8.141, "beta": 79.85}, "sites": [["Tl", "2e", 0.1312, 0.25, 0.114], ["Pb", "2e", 0.2053, 0.25, 0.5817], ["Br", "2e", 0.5233, 0.25, 0.1816], ["O", "2e", 0.0179, 0.25, 0.8718], ["O", "2e", 0.981, 0.25, 0.3805]], "relaxed_in": "r²SCAN+rVV10", "starting_structure": "a calculated one from the Alexandria database"}, "ground_state": {"method": "r²SCAN+rVV10", "program": "dft", "energy_above_hull_meV_per_atom": 41, "magnetic_order": "none"}, "notes_on_the_results": {"notes": ["Without the coupling, neither edge is a threefold level that lies clear of the other bands, so no split-off energy is given.", "The remaining notes are on the crystal's structure and ground state.", "The crystal's relaxation moved far from the starting structure."]}, "run_times": {"this_property": ["r²SCAN single point, 2 runs (10 atoms): 6 s (48 k-points) and 18 s (180 k-points) on 4 vCPUs (Intel Xeon).", "r²SCAN single point with band energies (10 atoms, 48 k-points, bands at 109 k-points): 11 s on 16 vCPUs (Intel Xeon).", "r²SCAN single point with band energies (10 atoms, 48 k-points, bands at 20 k-points): 8 s on 4 vCPUs (Intel Xeon).", "r²SCAN+SOC single point with band energies (10 atoms, 48 k-points, with a search for the band edges over many further k-points): 8 s on 16 vCPUs (Intel Xeon).", "Together these used 7.2 vCPU-minutes."]}}